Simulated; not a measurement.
{"formula": "V4Fe2N", "space_group": "Fd-3m", "property": "relaxed structure and formation energy", "method": {"name": "r²SCAN", "program": "dft", "known_error": "On magnetic metals in our tests, it missed measured formation enthalpies by 0.08 eV per atom and volumes by 2% on average. Its competing phases and elements may have used any of our builds. Put on one zero, their energies agreed within 0.13 meV per atom in nine of ten, but about one magnetic run in fifty ended in another state."}, "notes": ["A learned potential took the relaxation's first steps, and DFT finished it. No distortion of lower symmetry was looked for, except any that an order of spins or orbitals brings, so the crystal may be unstable against one.", "The hull is built from a list of measured and predicted phases of these elements, in the same method. Most of those were relaxed by a learned potential and then loosely by DFT, which in a few left the potential's cell as it was.", "In our tests the cohesive energies of 22 transition metals missed by 0.4 eV per atom on average, and a compound carries its elements' errors in proportion.", "The states at the Fermi level are averaged over about 0.1 eV.", "A label such as V1 counts that element's sites, in the structure's order.", "The formation energy is relative to bcc V, ferromagnetic bcc Fe and N₂ molecules.", "Our list of phases has no other structure of this formula, so none was compared.", "r²SCAN can give a metal moments that are too large, or that the real one lacks, and can choose the wrong order."], "values": {"formation_energy_eV_per_atom": -0.477, "energy_above_hull_meV_per_atom": 55, "cohesive_energy_eV_per_atom": 5.16, "band_gap_eV": 0.0, "states_at_fermi_level_per_eV_per_atom": 0.59, "unenhanced_sommerfeld_coefficient_mJ_per_K2_per_mol_of_atoms": 1.39, "density_g_per_cm3": 6.82, "volume_Å3_per_atom": 11.47, "magnetic_order": "ferrimagnetic", "kind_of_order_is_decided_in_this_method": true, "net_moment_μB_per_formula_unit": 4.28, "dimensions_of_bonding": 3, "is_polar": false, "nearest_neighbours_Å": {"V–N": 2.02, "V–Fe": 2.35}, "neighbours": {"V1": "6 Fe at 2.35 Å and 6 V at 2.84 Å [icosahedron]", "V2": "2 N at 2.02 Å (144° apart), 4 Fe (2 at 2.57 and 2 at 2.85 Å) and 10 V (4 at 2.81, 2 at 2.84 and 4 at 2.91 Å)", "Fe": "9 V (3 at 2.35, 3 at 2.57 and 3 at 2.85 Å) and 3 Fe at 2.55 Å", "N": "6 V at 2.02 Å [NV₆ octahedron]"}, "lowest_mixture_of_other_formulas": [{"formula": "V2N", "space_group": "P-31m", "share_of_atoms": 0.429, "formation_energy_eV_per_atom": -1.094, "structure_is_from": "the Materials Project"}, {"formula": "VFe2", "space_group": "I4/mmm", "share_of_atoms": 0.343, "formation_energy_eV_per_atom": -0.127, "structure_is_by_analogy": true}, {"formula": "V3Fe", "space_group": "P4/mmm", "share_of_atoms": 0.229, "formation_energy_eV_per_atom": -0.085, "structure_is_by_analogy": true}], "energy_above_that_mixture_meV_per_atom": 55}, "structure": {"origin_choice": 2, "cell": {"a": 10.869}, "sites": [["V", "16c", 0, 0, 0], ["V", "48f", 0.4423, 0.125, 0.125], ["Fe", "32e", 0.2081, 0.2081, 0.2081], ["N", "16d", 0.5, 0.5, 0.5]], "relaxed_in": "r²SCAN", "before_relaxation": {"source": "a guess, made by putting other elements into another crystal's structure, and relaxing or resizing it with learned potentials", "space_group": "Fd-3m", "origin_choice": 2, "cell": {"a": 10.814}, "sites": [["V", "16c", 0, 0, 0], ["V", "48f", 0.4392, 0.125, 0.125], ["Fe", "32e", 0.2094, 0.2094, 0.2094], ["N", "16d", 0.5, 0.5, 0.5]]}}, "notes_on_the_results": {"notes": ["The relaxed crystal is itself among the listed phases, one built by analogy with a form of V₄Co₂N."]}, "run_times": {"relaxation_and_ground_state": ["The learned potential PET-OMat, first guess at the structure, which DFT may not use (28 atoms): 8 s on 4 vCPUs (Intel Xeon).", "r²SCAN single point (28 atoms, 3×3×3 k-mesh, spin-polarised): 47 s on 4 vCPUs (Intel Xeon).", "r²SCAN single point (28 atoms, 5×5×5 k-mesh, spin-polarised, light settings): 40 s on 16 vCPUs (Intel Xeon).", "r²SCAN relaxation, 2 runs (spin-polarised): 31 s (28 atoms, 5×5×5 k-mesh, 6 steps) and 62 s (56 atoms, 64 k-points, 5 steps) on 16 vCPUs.", "r²SCAN single point (28 atoms, 5×5×5 k-mesh, light settings): 38 s on 4 vCPUs (Intel Xeon).", "r²SCAN single point, 20 runs (spin-polarised): from 7 s (28 atoms, 5×5×5 k-mesh, light settings) to 2.8 min (56 atoms, 256 k-points) on 16 vCPUs, summing to 12 min.", "r²SCAN single point with band energies (28 atoms, 8×8×8 k-mesh, bands at 47 k-points, spin-polarised): 58 s on 16 vCPUs (Intel Xeon).", "Together these used 4.3 vCPU-hours."]}}